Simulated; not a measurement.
{"formula": "RhSnTe4", "space_group": "C2/m", "property": "relaxed structure and formation energy", "method": {"name": "r²SCAN+rVV10", "program": "dft", "known_error": "On layered crystals in our tests, it missed measured formation enthalpies by 0.08 eV per atom and volumes by 1.9% on average. Its competing phases and elements may have used any of our builds. Put on one zero, their energies agreed within 0.13 meV per atom in nine of ten, but about one magnetic run in fifty ended in another state."}, "notes": ["A learned potential took the relaxation's first steps, and DFT finished it. No distortion of lower symmetry was looked for, except any that an order of spins or orbitals brings, so the crystal may be unstable against one.", "The values with spin–orbit coupling rest on a further run, with no atom moved. All the others leave it out.", "The hull is built from a list of measured and predicted phases of these elements, in the same method. Most of those were relaxed by a learned potential and then loosely by DFT, which in a few left the potential's cell as it was.", "In our tests the cohesive energies of 22 transition metals missed by 0.4 eV per atom on average, and a compound carries its elements' errors in proportion.", "The states at the Fermi level are averaged over about 0.1 eV.", "A label such as Te1 counts that element's sites, in the structure's order.", "The formation energy is relative to fcc Rh, grey Sn and trigonal Te.", "Our list of phases has no other structure of this formula, so none was compared."], "values": {"formation_energy_eV_per_atom": -0.299, "energy_above_hull_meV_per_atom": 50, "cohesive_energy_eV_per_atom": 3.52, "band_gap_eV": 0.0, "states_at_fermi_level_per_eV_per_atom": 0.47, "unenhanced_sommerfeld_coefficient_mJ_per_K2_per_mol_of_atoms": 1.12, "density_g_per_cm3": 7.2, "volume_Å3_per_atom": 28.12, "magnetic_order": "none", "formation_energy_with_spin_orbit_eV_per_atom": -0.303, "band_gap_with_spin_orbit_eV": 0.0, "states_at_fermi_level_with_spin_orbit_per_eV_per_atom": 0.4, "dimensions_of_bonding": 2, "is_polar": false, "nearest_neighbours_Å": {"Rh–Te": 2.66, "Sn–Te": 2.91}, "neighbours": {"Rh": "6 Te at 2.66 Å [RhTe₆ octahedron, angles 84 to 96°]", "Sn": "6 Te (2 at 2.91 and 4 at 2.95 Å) [SnTe₆ octahedron, angles 81 to 99°]", "Te1": "1 Rh at 2.66 Å and 2 Sn at 2.95 Å", "Te2": "2 Rh at 2.66 Å and 1 Sn at 2.91 Å"}, "shortest_distances_of_other_pairs_Å": {"Rh–Rh": 3.95, "Sn–Sn": 3.95}, "lowest_mixture_of_other_formulas": [{"formula": "Rh3Te8", "space_group": "R-3", "share_of_atoms": 0.611, "formation_energy_eV_per_atom": -0.411, "structure_is_from": "the Materials Project"}, {"formula": "Sn3Te4", "space_group": "R-3m", "share_of_atoms": 0.389, "formation_energy_eV_per_atom": -0.252, "structure_is_from": "Alexandria"}], "energy_above_that_mixture_meV_per_atom": 50}, "structure": {"cell": {"a": 12.271, "b": 3.95, "c": 7.148, "beta": 103.07}, "sites": [["Rh", "2a", 0, 0, 0], ["Sn", "2d", 0, 0.5, 0.5], ["Te", "4i", 0.1364, 0, 0.347], ["Te", "4i", 0.3789, 0, 0.1001]], "relaxed_in": "r²SCAN+rVV10", "before_relaxation": {"source": "a calculated one from the Alexandria database", "space_group": "C2/m", "cell": {"a": 12.299, "b": 4.007, "c": 7.225, "beta": 103.27}, "sites": [["Rh", "2a", 0, 0, 0], ["Sn", "2d", 0, 0.5, 0.5], ["Te", "4i", 0.1381, 0, 0.3464], ["Te", "4i", 0.3793, 0, 0.0976]]}}, "notes_on_the_results": {"notes": ["Through its 6 Te, Rh shares edges with 2 Rh and 4 Sn. Through its 6 Te, Sn shares edges with 4 Rh and 2 Sn.", "The strongest bonds, judged by their lengths, form layers, and the shortest contact between those is Te–Te at 3.70 Å.", "No lower state came from starting with parallel spins."]}, "run_times": {"relaxation_and_ground_state": ["The learned potential PET-MAD, first guess at the structure, which DFT may not use (6 atoms): 11 s on 4 vCPUs (AMD EPYC).", "r²SCAN+rVV10 single point, 2 runs (6 atoms): 8 s (60 k-points, spin-polarised) and 9 s (200 k-points, light settings) on 4 vCPUs (AMD EPYC).", "r²SCAN+rVV10 single point, 2 runs (6 atoms, 200 k-points, spin-polarised, light settings): 7 to 8 s each on 16 vCPUs (AMD EPYC).", "r²SCAN+rVV10 relaxation, 2 runs (6 atoms): 14 s (216 k-points, 8 steps) and 22 s (588 k-points, 7 steps) on 16 vCPUs (AMD EPYC).", "r²SCAN+rVV10 single point with band energies (6 atoms, 288 k-points, bands at 424 k-points): 11 s on 16 vCPUs (AMD EPYC).", "r²SCAN+rVV10 single point with density of states (6 atoms, 128 k-points, 1,024-point k-mesh for the density of states): 11 s on 16 vCPUs (AMD EPYC).", "r²SCAN+rVV10+SOC single point with density of states (6 atoms, 128 k-points, 1,024-point k-mesh for the density of states): 32 s on 16 vCPUs (AMD EPYC).", "Together these used 30 vCPU-minutes."]}}